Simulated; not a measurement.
{"formula": "NiVTe5", "space_group": "Cmcm", "property": "electric field gradients and quadrupole couplings", "method": {"name": "r²SCAN+rVV10", "program": "our DFT code", "known_error": "In our tests on 74 crystals, none a known magnet or with a U, 83 quadrupole couplings lay typically 10% from the measured ones, but small ones can be far off, and in four salts with nearly degenerate d orbitals Fe's Mössbauer splittings were mostly 1.6 to 3 times too large."}, "notes": ["The gradients are for atoms at rest. Vzz is the tensor's principal value of largest size. A coupling is the size of eQVzz/h, for the isotope's tabulated quadrupole moment Q (Stone, IAEA, INDC(NDS)-0833, 2021). A site's number counts its element's sites in the structure's order.", "Spin–orbit coupling is left out, which can move the gradients at and beside Te. In our tests it moved some heavy elements' by next to nothing, and Bi's in Bi₂Se₃ by over half.", "The gradient at Ni is less sure than the known error says. In our repeats of gradients over 0.3 × 10²¹ V/m² that passed our other checks, our DFT code's and VASP's sizes differed by over a quarter at 17 of 48 sites of Ni and 12 of 44 of Ir, against 4% of all others.", "The gradients are those of the magnetic state, whose order, uneven filling of the orbitals or slight distortion can give a site a gradient or an asymmetry that the structure's symmetry forbids. Where it makes a site's atoms differ, the largest is given. An NQR line leaves out the hyperfine field of that order, which would split it.", "The remaining notes are on the crystal's structure and ground state.", "r²SCAN+rVV10 can give a metal moments that are too large, or that the real one lacks, and can choose the wrong order."], "caution": "Some of these results are doubtful; see the notes after them.", "values": {"sites": {"Ni": {"Vzz_1e21_V_per_m2": -1.13, "asymmetry": 0.58, "isotope": "61Ni", "quadrupole_coupling_size_MHz": 4.44, "highest_NQR_line_MHz": 2.34}, "V": {"Vzz_1e21_V_per_m2": 0.81, "asymmetry": 0.84, "Vzz_axis": "along a", "isotope": "51V", "quadrupole_coupling_size_MHz": 1.02, "highest_NQR_line_MHz": 0.203}, "Te1": {"Vzz_1e21_V_per_m2": -21.7, "asymmetry": 0.55}, "Te2": {"Vzz_1e21_V_per_m2": 18.1, "asymmetry": 0.41}, "Te3": {"Vzz_1e21_V_per_m2": -17.8, "asymmetry": 0.3}}}, "structure": {"cell": {"a": 3.633, "b": 12.979, "c": 15.016}, "sites": [["Ni", "4a", 0, 0, 0], ["V", "4c", 0, 0.4865, 0.25], ["Te", "4c", 0, 0.8297, 0.25], ["Te", "8f", 0, 0.0981, 0.1461], ["Te", "8f", 0, 0.3937, 0.0772]], "relaxed_in": "r²SCAN+rVV10", "starting_structure": "a guess, made by putting other elements into another crystal's structure, and relaxing or resizing it with learned potentials"}, "ground_state": {"method": "r²SCAN+rVV10", "program": "our DFT code", "energy_above_hull_meV_per_atom": 77, "magnetic_order": "antiferromagnetic"}, "notes_on_the_results": {"notes": ["At V, a coarser mesh of k-points changes the gradient by 14%.", "By Löwdin's projections, V's d orbitals hold 3.99 electrons, and dxy + dx²−y² − (dxz + dyz)/2 − dz² is +0.03, with z along the axis of Vzz. These counts move charge from anions to cations, so they compare only between sites with like neighbours, and to about 0.03 electron. A positive imbalance makes Vzz more positive, but uneven p orbitals, which aren't counted, often outweigh it.", "At Ni, Te1, Te2 and Te3, a coarser mesh of k-points may change the gradient by up to a quarter, or by 0.04 × 10²¹ V/m² where it is small.", "Where the asymmetry is near 1, Vzz's sign and axis say little."]}, "run_times": {"this_property": ["Our DFT code, r²SCAN+rVV10 single point with electric field gradients, 2 runs (28 atoms, spin-polarised): 1.9 min (80 k-points) and 5.5 min (140 k-points) on 16 vCPUs.", "Our DFT code, r²SCAN+rVV10 single point (28 atoms, 160 k-points, spin-polarised): 3.9 min on 16 vCPUs (AMD EPYC).", "Together these used 3.0 vCPU-hours."]}}